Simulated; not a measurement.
{"formula": "Sc6Cu2O", "space_group": "P2_1/c", "property": "core-level binding energy in X-ray photoemission", "of": {"line": "Cu 2p3/2"}, "method": {"name": "HSE06 without the valence electrons' spin–orbit coupling, with a core electron lifted to the Fermi level on one atom in a supercell of 36 atoms, and the valence electrons relaxed (ΔSCF)", "program": "dft", "known_error": "In our tests without moments, this calculation in HSE06 put 15 measured lines of elements past Ti too low by 0.4 to 2.8 eV, so only differences between one element's crystals should be set against measurements."}, "notes": ["The energies are the calculation's own, with no measured line to set their scale. In the supercell, the DFT code's search for a lower state of the electrons was off. Satellites, vibrations and surfaces are left out.", "The remaining notes are on the crystal's structure and ground state.", "r²SCAN binds monovalent Cu in oxides too weakly against divalent Cu and the metal, by about 0.1 eV for each Cu atom in our test against measurement. So it makes Cu₂O unstable against CuO and Cu, though the real one is stable.", "r²SCAN puts Cu's and Ag's filled d levels too high, so such a compound's gap is typically 0.6 to 1.1 eV too narrow, and can close."], "structure": {"cell": {"a": 6.027, "b": 6.212, "c": 10.577, "beta": 124.21}, "sites": [["Sc", "4e", 0.1384, 0.0175, 0.2461], ["Sc", "4e", 0.2701, 0.7194, 0.0552], ["Sc", "4e", 0.3363, 0.2174, 0.0548], ["Cu", "4e", 0.2745, 0.0421, 0.7518], ["O", "2a", 0, 0, 0]], "relaxed_in": "r²SCAN", "starting_structure": "a calculated one from the Alexandria database"}, "values": {"binding_energy_from_the_fermi_level_eV": 931.08, "counted_from": "the Fermi level"}, "ground_state": {"method": "r²SCAN", "program": "dft", "energy_above_hull_meV_per_atom": 20, "magnetic_order": "none"}, "notes_on_the_results": {"notes": ["The same calculation in plain r²SCAN gives 936.45 eV. Part of that difference is the core's own, and alike in all of the element's crystals."]}, "run_times": {"this_property": ["HSE06 single point (18 atoms, 72 k-points): 58 s on 16 vCPUs (AMD EPYC).", "HSE06 ΔSCF core-level binding energy from a ground state and a spin-polarised core-hole run (36 atoms, 36 k-points): 94 min on 32 vCPUs (Intel Xeon).", "r²SCAN single point (18 atoms, 72 k-points): 21 s on 4 vCPUs (AMD EPYC).", "r²SCAN ΔSCF core-level binding energy from a ground state and a spin-polarised core-hole run (36 atoms, 36 k-points): 3.1 min on 16 vCPUs (AMD EPYC).", "Together these used 51 vCPU-hours."]}}